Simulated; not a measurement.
{"film": "amorphous In–Ga–Zn oxide (In:Ga:Zn = 5:1:6)", "defect": "one N in place of an O", "series": "N atoms in place of O in amorphous In–Ga–Zn oxide (In:Ga:Zn = 5:1:6), from site to site", "method": "Plane-wave PAW DFT in our DFT code, at the one k-point (¼, ¼, ¼) and at the film's own fixed lattice. r²SCAN found the structures, with the middle of a smooth cutoff at 330 eV in the searches and then at 540 eV. HSE06, DD-PBE0 and HISS are single points at those structures, at 510 eV. DD-PBE0 has 1/ε∞ = 0.256 of exact exchange, by the film's calculated ε∞, and HISS is a double range-separated hybrid. An even number of electrons was relaxed without spin, and then tested for a lower magnetic state in r²SCAN, but not in the hybrids. \"HSE06, relaxed\" is no single point, but has each structure converged again in HSE06. At each charge DFT relaxed starting structures about the site. Where a first round of those gave a form of the wanted sort, with an even number of electrons, a learned potential proposed more. The lowest form of that sort was taken, which needn't be the lowest in the cell. Where hops were searched, it then settled, step by step, into any lower minimum that it reaches with its charge kept, either over less than 0.2 eV or, if that minimum is no hop away, by a way no higher than its lowest hop. The film wasn't annealed about it. At −1 it's the ion N³⁻ at the chosen O's site, or within 2.5 Å of it. At 0 that N has one hole, and at +1 it's bonded to a neighbouring O, wherever the two then lie. A lone N with two holes, or one that is bonded to several O, wasn't searched. A single hole counts as trapped if two atoms have at least 0.45 of its spin in r²SCAN, by Hirshfeld's moments. r²SCAN tends to spread a hole, and to distort the film too little about it. It may find none where a hybrid would, and the hybrids' single points may bind one too weakly. That, or a missed form, would make the correlation energy U too low. A formation energy has the Fermi level at the same method's conduction edge, counts N from ½N₂ and O from ½O₂ at rest, and has Kumagai and Oba's correction for a charge's images. A level (q/q′) is the Fermi level at which those charges' lowest forms tie. Unless they say otherwise, levels are counted from the same method's conduction edge in the perfect cell, with its atoms at rest, so a positive one is in the band. The valence edge is that cell's highest filled level, and a level under it means that the holes would rather be in the band. Two charges' forms may lie at different places, and what is calculated from both then includes the energy of that move. The edges are from a 2×2×2 mesh through Γ. Electrons that spread over more than a quarter of the atoms are the band's, and give no value. Atoms' charges and spins, lengths and harmonic wavenumbers are r²SCAN's, the last with all but the defect's own atoms held. A free energy adds the ideal gases, those atoms' modes and an O₂'s spin states, less the chosen O's three modes for each O of the film that those atoms include or replace, and no other change in the film's vibrations or edges. To see whether the glass itself had relaxed, each of r²SCAN's forms was undone and relaxed, which can miss a gain. A form one hop away wasn't, and may include one. It's the end of a hop that was recorded, and others may end lower. In, Ga and Zn count as bonded to O, F or N within 2.65, 2.35 and 2.5 Å, and to Cl within 0.35 more. Two anions are bonded within 2.1 Å, or 2.3 with Cl. A metal's count of O leaves out an added O₂. Its bond to O is broken or made if it passes that length by 0.15 Å on both sides. Coordinates are in Å from the middle of the defect's anions, or from the O that has most of a lone hole, as are a form's distances to the chosen site and to other forms. The film's change leaves out any atom that is added or taken out, with its bonds.", "film's_making": "The film is modelled by 7 cubic, periodic and stoichiometric cells of 162 atoms, with no surface and no hydrogen of their own. A learned potential cooled each from a melt, at 10 K/ps from 1,900 to 700 K, at no pressure. 1 more of this film's cells was dropped for beginning to crystallise. r²SCAN relaxed the cells to zero pressure, though a cube keeps a shear stress of about 1 GPa, and aged them: it put a vacancy (neutral, and +2) or a proton at each O, or a hydride beside each metal atom, relaxed, undid that and relaxed again, and kept any form that was over 0.04 eV lower with no O–O or metal–metal bond. A wider search can still find lower ones. A sputtered or ALD film isn't made so, and its structure may differ.", "known_errors": "At 30 sites of ten such defects in three compositions, r²SCAN's search was repeated with up to twice the starts and other random shakes. Of their 55 forms, 51 kept their energy within 0.05 eV. The other four differed by 0.3 to 0.5 eV (20 to 35% of r²SCAN's mean gap), two each way, so a search can miss a lower form. In cells four times as large, relaxed again in r²SCAN at the lower cutoff and with no new search, 55 formation energies moved by 0.13 eV, and 39 levels by 0.12 (root mean squares; both about 9% of that gap). Those of charged added O, of two holes and of two trapped electrons moved by up to 0.5. At the same structures, 16 r²SCAN levels differed in VASP by 0.04 eV, and 47 formation energies by 0.08 (root mean squares; 3 and 6% of that gap). From each method's conduction edge, 27 two-electron levels of added O, and of N, F or Cl in an O's place, lay on average 0.60 eV higher in r²SCAN than in the RPA with G₀W₀'s edge, and 0.42 higher in HSE06 (20 and 14% of G₀W₀'s gap). DD-PBE0's and HISS's differed from the RPA's by 2 and 4% of it (root mean squares).", "lab_check": "No energy or level of this defect in an amorphous film was compared with a measurement, so those and their trends with composition are unchecked. In crystals, the enthalpies of making Zn₃N₂, GaN and InN from their metals' oxides and N₂, with O₂ given off, were compared with measured ones, at 298 K and with r²SCAN's harmonic modes. HSE06's were 8% too low (0.39 eV for each N; a root mean square), which misses our bar of 0.2 eV, DD-PBE0's 8%, r²SCAN's 6% and HISS's 3%. HSE06's changes between metals were off by 22% of the measured changes, within our bar of 50%. In crystalline ZnO, the (0/−1) level's depth under the conduction edge was compared with a measured optical threshold. HSE06's was 45% too shallow (0.95 eV), which misses our bar of 0.3 eV, r²SCAN's 72%, DD-PBE0's 30% and HISS's 27%, though a threshold can overstate a level's depth. There HSE06 puts most of the neutral form's hole on N, as is observed. The level's change between oxides is unchecked. HSE06's gap of amorphous InGaZnO₄ is 21% under measured ones, and DD-PBE0's and HISS's are 8 to 9% over.", "cell": {"atoms": "In30 Ga6 Zn36 O90", "side_Å": 12.73, "film's_density_g/cm³": 6.14}, "site": "cell 7, site 101 (In2Zn2), an O that was chosen at random, apart from its cell's others", "that_O_in_the_perfect_film": {"its_metals_(and_how_many_O_each_has)": "In at 2.03 Å (5 O), Zn at 2.05 Å (5 O), In at 2.09 Å (5 O), Zn at 2.44 Å (6 O)", "Bader_charge_e": -1.28, "electron's_potential_energy_over_the_mean_at_O_eV": 0.3, "atoms_within_3.5_Å_of_it_xyz": "O 0.00 0.00 0.00; In -1.82 -0.57 0.70; Zn 0.69 1.88 -0.45; In 0.16 -0.56 -2.01; Zn 0.59 -2.21 0.85; O 1.82 0.78 -1.73; O 0.28 -2.55 -1.22; Zn 2.84 -0.19 -0.34; O 0.76 -0.94 2.63; O -1.39 -2.59 0.85; O 0.84 2.64 1.34; O -0.99 2.83 -0.78; O -2.36 -1.51 -1.57; O -1.51 0.77 -2.74; O 2.56 -1.99 0.59; Zn -2.49 1.74 -1.33; In 1.32 1.25 2.83; O -3.38 0.60 0.10; O 3.04 0.67 1.46; O -2.23 -0.22 2.66"}, "cell's_gap_eV": {"r²SCAN": 1.12, "HSE06": 2.21, "DD-PBE0": 2.95, "HISS": 3.11, "HSE06, relaxed": 2.25}, "calculated_static_permittivity_in_the_correction": 13.6, "charges": [{"charge": "+1", "starting_structures": "33", "it_is": "N bonded to an O", "bonds": ["O–N at 1.506 Å"], "its_anions": [{"atom": "O", "its_metals_(and_how_many_O_each_has)": "Zn at 2.02 Å (4 O), Zn at 2.11 Å (5 O), Zn at 2.15 Å (5 O)", "Bader_charge_e": -0.88}, {"atom": "N", "its_metals_(and_how_many_O_each_has)": "Zn at 1.98 Å (3 O), In at 2.12 Å (3 O), In at 2.17 Å (5 O)", "Bader_charge_e": -0.86}], "from_the_chosen_site_Å": 1.79, "film's_change": {"furthest_move": "O by 1.31 Å", "move_over_0.5_Å": "4 O and 3 Zn", "bonds_broken": "1 In–O and 5 Zn–O", "bonds_made": "1 In–O and 4 Zn–O"}, "atoms_within_3.5_Å_xyz": "O -0.33 0.66 -0.14; N 0.33 -0.66 0.14; Zn -2.01 0.01 -1.05; Zn 2.22 -0.17 0.45; Zn -0.14 1.84 1.60; In -0.94 -1.99 1.18; In 0.64 -1.84 -1.65; Zn 0.65 2.34 -1.06; O 1.66 1.17 1.87; O -1.07 -0.76 -2.52; O -2.73 -1.10 0.53; O 2.62 -0.95 -1.40; O 0.82 1.49 -2.88; O -1.75 1.39 2.50; O 2.69 2.04 -0.65", "its_own_atoms'_wavenumbers_cm⁻¹": [786, 649, 518, 450, 338, 297], "highest_filled_Kohn–Sham_level,_where_it's_over_the_valence_edge_and_lies_at_the_defect,_from_the_conduction_edge_eV": {"r²SCAN": -0.74, "HSE06": -1.71, "DD-PBE0": -2.45, "HISS": -2.56, "HSE06, relaxed": -1.7}, "formation_energy_eV": {"r²SCAN": 4.91, "HSE06": 5.01, "DD-PBE0": 5.35, "HISS": 5.65, "HSE06, relaxed": 5.03}, "of_which_the_images'_correction_in_r²SCAN_eV": 0.07, "to_add_for_a_free_energy_eV": {"against": "1 bar of N₂ and 0.2 bar of O₂"}}, {"charge": "0", "starting_structures": "9, of which 1 shared their charge with a band, or had no bond to hold it", "its_anions": [{"atom": "N", "its_metals_(and_how_many_O_each_has)": "Zn at 2.02 Å (4 O), In at 2.06 Å (4 O), In at 2.14 Å (4 O)", "Bader_charge_e": -1.15, "spin": 0.71}], "atoms_with_at_least_0.1_of_the_hole's_spin": [{"atom": "N", "its_metals_(and_how_many_O_each_has)": "Zn at 2.02 Å (4 O), In at 2.06 Å (4 O), In at 2.14 Å (4 O)", "Bader_charge_e": -1.15, "spin": 0.71, "is_the_defect's_own_atom": true}], "from_the_chosen_site_Å": 0.21, "film's_change": {"furthest_move": "Zn by 0.18 Å"}, "atoms_within_3.5_Å_xyz": "N 0.00 0.00 0.00; Zn 0.80 1.80 -0.49; In -1.78 -0.74 0.74; In 0.18 -0.74 -2.00; O 1.88 0.57 -1.81; Zn 0.56 -2.58 0.86; Zn 2.81 -0.39 -0.36; O 0.71 -1.13 2.55; O -0.97 2.61 -0.80; O 0.85 2.53 1.35; O 0.26 -2.76 -1.20; Zn -2.48 1.51 -1.32; O -1.55 0.56 -2.76; In 1.29 1.07 2.77; O -1.43 -2.79 0.85; O 3.01 0.46 1.43; O -2.41 -1.74 -1.59; O 2.53 -2.22 0.57; O -3.39 0.38 0.12", "formation_energy_eV": {"r²SCAN": 4.79, "HSE06": 4.89, "DD-PBE0": 4.9, "HISS": 5.02, "HSE06, relaxed": 4.87}}, {"charge": "−1", "starting_structures": "25", "it_is": "a nitride ion", "its_anions": [{"atom": "N", "its_metals_(and_how_many_O_each_has)": "Zn at 1.99 Å (3 O), In at 2.06 Å (4 O), Zn at 2.12 Å (5 O), In at 2.13 Å (4 O), Zn at 2.50 Å (4 O)", "Bader_charge_e": -1.53}], "from_the_chosen_site_Å": 0.28, "film's_change": {"furthest_move": "In by 0.44 Å", "bonds_broken": "1 In–O", "bonds_made": "1 In–O"}, "atoms_within_3.5_Å_xyz": "N 0.00 0.00 0.00; Zn 0.40 1.89 -0.48; In -1.93 -0.37 0.62; Zn 0.37 -1.99 0.63; In -0.07 -0.45 -2.08; Zn 2.46 -0.04 -0.41; O 1.60 0.95 -1.92; O 0.01 -2.52 -1.38; O 0.54 -1.14 2.72; O -1.65 -2.45 0.75; O 2.39 -1.90 0.51; O 0.64 2.80 1.25; O 2.79 0.77 1.40; In 1.13 1.39 2.72; O -1.19 2.96 -0.87; O -2.62 -1.42 -1.71; O -1.75 0.90 -2.85", "its_own_atoms'_wavenumbers_cm⁻¹": [651, 502, 429], "highest_filled_Kohn–Sham_level,_where_it's_over_the_valence_edge_and_lies_at_the_defect,_from_the_conduction_edge_eV": {"r²SCAN": -0.35, "HSE06": -1.31, "DD-PBE0": -2.05, "HISS": -2.09, "HSE06, relaxed": -1.39}, "formation_energy_eV": {"r²SCAN": 4.6, "HSE06": 4.39, "DD-PBE0": 4.09, "HISS": 4.26, "HSE06, relaxed": 4.36}, "of_which_the_images'_correction_in_r²SCAN_eV": 0.09, "to_add_for_a_free_energy_eV": {"against": "1 bar of N₂ and 0.2 bar of O₂"}}], "between_the_charges'_forms_in_r²SCAN_Å": {"+1 and 0": 1.6, "+1 and −1": 2.0, "0 and −1": 0.4}, "levels_from_the_conduction_edge_eV": {"(+1/−1)": {"r²SCAN": -0.15, "HSE06": -0.31, "DD-PBE0": -0.63, "HISS": -0.69, "HSE06, relaxed": -0.33}, "(+1/0)": {"r²SCAN": -0.12, "HSE06": -0.11, "DD-PBE0": -0.45, "HISS": -0.63, "HSE06, relaxed": -0.15}, "(0/−1)": {"r²SCAN": -0.18, "HSE06": -0.5, "DD-PBE0": -0.81, "HISS": -0.75, "HSE06, relaxed": -0.52}}, "those_levels_over_the_valence_edge_eV": {"(+1/−1)": {"r²SCAN": 0.97, "HSE06": 1.9, "DD-PBE0": 2.32, "HISS": 2.41, "HSE06, relaxed": 1.92}, "(+1/0)": {"r²SCAN": 1.0, "HSE06": 2.09, "DD-PBE0": 2.5, "HISS": 2.47, "HSE06, relaxed": 2.1}, "(0/−1)": {"r²SCAN": 0.94, "HSE06": 1.71, "DD-PBE0": 2.14, "HISS": 2.35, "HSE06, relaxed": 1.74}}, "correlation_energy_U,_the_second_electron's_level_less_the_first's_eV": {"r²SCAN": -0.06, "HSE06": -0.38, "DD-PBE0": -0.36, "HISS": -0.12, "HSE06, relaxed": -0.36}, "stablest_of_these_charges_at_the_conduction_edge,_before_any_hop": {"r²SCAN": "−1", "HSE06": "−1", "DD-PBE0": "−1", "HISS": "−1", "HSE06, relaxed": "−1"}, "those_methods_agree_on_it": true, "formation_energy_of_this_site's_bare_vacancy,_before_any_settling_elsewhere,_by_charge_eV": {"+2": {"r²SCAN": 2.62, "HSE06": 2.71, "DD-PBE0": 3.38, "HISS": 3.59, "HSE06, relaxed": 2.75}, "0": {"r²SCAN": 2.67, "HSE06": 2.42, "DD-PBE0": 2.45, "HISS": 2.86, "HSE06, relaxed": 2.42}}, "energy_of_filling_it_from_½N₂,_with_electrons_at_the_conduction_edge_eV": {"from charge 0 to −1": {"r²SCAN": 1.93, "HSE06": 1.98, "DD-PBE0": 1.64, "HISS": 1.41, "HSE06, relaxed": 1.94}, "from charge +2 to −1": {"r²SCAN": 1.99, "HSE06": 1.68, "DD-PBE0": 0.71, "HISS": 0.67, "HSE06, relaxed": 1.61}}, "note_on_the_runs": "A run of rough relaxations has up to four, with the time of all and the steps of the longest.", "run_times": ["rough r²SCAN relaxations of a search, in our DFT code, 34 runs (162 atoms): 69 to 1,924 s each on 4 vCPUs (AMD EPYC, Intel Xeon).", "relaxations with a learned potential, and not DFT, 2 runs (162 atoms): 6 to 7 s each on one shared H100.", "r²SCAN relaxation and single point, in our DFT code, 4 runs (162 atoms): 192 to 264 s each on 8 vCPUs (AMD EPYC, Intel Xeon).", "single points in HSE06, DD-PBE0, HISS, with the search for lower states, in our DFT code, 2 runs (162 atoms): 53 to 56 s each on one H100.", "HSE06 relaxation and single point, in our DFT code, 2 runs (162 atoms): 24 to 31 s each on one H100.", "r²SCAN force constants by finite differences, in our DFT code, 3 runs (162 atoms): 218 to 650 s each on 8 vCPUs (AMD EPYC).", "single points in HSE06, DD-PBE0, HISS, with the search for lower states, in our DFT code (162 atoms): 3,323 s on 16 vCPUs (AMD EPYC).", "HSE06 relaxation and single point, in our DFT code (162 atoms): 1,862 s on 16 vCPUs (AMD EPYC).", "the molecule N₂ in each method, with its modes, in our DFT code (2 atoms): 102 s on 8 vCPUs (AMD EPYC).", "the molecule O₂ in each method, in our DFT code (2 atoms): 66 s on one H200.", "rough r²SCAN relaxations of a search, in our DFT code (162 atoms): 50 s on 8 vCPUs (AMD EPYC).", "r²SCAN relaxation and single point, in our DFT code (162 atoms): 15 s on one H200.", "single points in HSE06, DD-PBE0, HISS, with the search for lower states, in our DFT code (162 atoms): 44 s on one H200.", "HSE06 relaxation and single point, in our DFT code (162 atoms): 24 s on one H200.", "single points in r²SCAN, HSE06, DD-PBE0, HISS, with the search for lower states, in our DFT code (162 atoms): 116 s on one H200.", "single points in HSE06, with the search for lower states, in our DFT code (162 atoms): 35 s on one H200."]}